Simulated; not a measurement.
{"formula": "LaInTe2", "space_group": "Amm2", "property": "Seebeck coefficient against doping and temperature", "of": {"carriers": "electrons"}, "method": {"name": "Boltzmann equation at a constant relaxation time, on r²SCAN's bands with spin–orbit coupling and without rVV10", "program": "The DFT code and BoltzTraP2 26.3.1", "known_error": "In our tests on 18 doped crystals with gaps under 1 eV in r²SCAN, it missed 76 measured coefficients by 24 μV/K in the median, and nine in ten by under 100."}, "notes": ["BoltzTraP2 interpolated the bands from 735 k-points that symmetry leaves distinct, and misses further points near the edges by about 1 meV.", "Each mass is that of one parabolic band with as many electrons and the same conductivity or Seebeck coefficient. Those are of the electrons alone, and count the undoped crystal's own among them.", "While one sign of carrier conducts, the coefficient depends on how the relaxation time changes with energy, and not on its length. The second set of values has scattering in proportion to the density of states, which in doped crystals missed measurements by more, nearly always falling short, and sometimes had the wrong sign.", "The highest power factor is sought among the dopings of 10¹⁷ to 10²¹ per cm³ that give the coefficient the carriers' own sign, and leave the Fermi level within 0.5 eV of the gap.", "Doping only moves the Fermi level in the static crystal's bands, which is crude at 10²¹ per cm³. Phonon drag and polarons are left out, and whether the crystal can be so doped or so heated isn't calculated."], "caution": "Some of these results are doubtful; see the notes after them.", "values": {"net_doping_per_cm3": [1e+18, 1e+19, 1e+20, 1e+21], "seebeck_coefficient_microvolt_per_K": {"300 K": [-430, -236, -75, -34], "600 K": [-160, -290, -151, -66], "900 K": [-59, -144, -204, -96]}, "seebeck_coefficient_with_scattering_by_density_of_states_microvolt_per_K": {"300 K": [-388, -199, -20, 8], "600 K": [-107, -228, -76, 8], "900 K": [1, -66, -113, -1]}, "seebeck_coefficient_by_axis_microvolt_per_K": {"a": {"300 K": [-430, -235, -69, -26], "600 K": [-241, -294, -138, -52], "900 K": [-138, -198, -190, -77]}, "b": {"300 K": [-432, -244, -96, -46], "600 K": [17, -276, -185, -89], "900 K": [66, -39, -236, -123]}, "c": {"300 K": [-412, -226, -111, -36], "600 K": [-72, -309, -207, -76], "900 K": [-3, -113, -253, -109]}}, "conductivity_over_relaxation_time_1e18_per_ohm_m_s": {"300 K": [0.18, 1.8, 14, 62], "600 K": [0.61, 1.5, 12, 60], "900 K": [2.4, 2.6, 9.5, 55]}, "conductivity_over_relaxation_time_by_axis_1e18_per_ohm_m_s": {"a": {"300 K": [0.43, 4.2, 33, 110], "600 K": [1.2, 3.4, 26, 110], "900 K": [4.3, 5.1, 20, 97]}, "b": {"300 K": [0.098, 0.96, 8.6, 66], "600 K": [0.55, 0.99, 8.1, 65], "900 K": [2.6, 2.6, 7.7, 61]}, "c": {"300 K": [0.01, 0.098, 0.78, 8.9], "600 K": [0.047, 0.098, 0.85, 8.1], "900 K": [0.23, 0.24, 0.85, 7.3]}}, "undoped_seebeck_coefficient_microvolt_per_K": {"300 K": -228, "600 K": -100, "900 K": -48}, "undoped_seebeck_coefficient_with_scattering_by_density_of_states_microvolt_per_K": {"300 K": -191, "600 K": -53, "900 K": 9}, "undoped_seebeck_coefficient_by_axis_microvolt_per_K": {"a": {"300 K": -361, "600 K": -197, "900 K": -129}, "b": {"300 K": 86, "600 K": 88, "900 K": 77}, "c": {"300 K": -26, "600 K": 1, "900 K": 10}}, "undoped_conductivity_over_relaxation_time_1e18_per_ohm_m_s": {"300 K": 0.015, "600 K": 0.58, "900 K": 2.4}, "undoped_conductivity_over_relaxation_time_by_axis_1e18_per_ohm_m_s": {"a": {"300 K": 0.032, "600 K": 1.1, "900 K": 4.2}, "b": {"300 K": 0.013, "600 K": 0.56, "900 K": 2.6}, "c": {"300 K": 0.0012, "600 K": 0.047, "900 K": 0.23}}, "undoped_carriers_of_each_sign_per_cm3": {"300 K": 5.8e+16, "600 K": 2.5e+18, "900 K": 1.2e+19}, "fermi_level_above_the_conduction_band_bottom_eV": {"300 K": [-0.07, 0.0, 0.11, 0.34], "600 K": [-0.14, -0.07, 0.07, 0.32], "900 K": [-0.15, -0.13, 0.02, 0.29]}, "conductivity_mass_in_electron_masses": {"300 K": [0.16, 0.16, 0.2, 0.45], "600 K": [0.2, 0.21, 0.24, 0.47], "900 K": [0.27, 0.27, 0.3, 0.51]}, "seebeck_mass_in_electron_masses": {"300 K": [0.62, 0.61, 0.56, 1.1], "600 K": [0.63, 0.63, 0.66, 1.1], "900 K": [0.73, 0.74, 0.78, 1.1]}, "highest_power_factor_over_relaxation_time_1e10_W_per_m_K2_s": {"300 K": 11, "600 K": 26, "900 K": 51}, "doping_at_that_power_factor_per_cm3": {"300 K": 2e+19, "600 K": 1e+20, "900 K": 6e+20}, "seebeck_coefficient_at_that_power_factor_microvolt_per_K": {"300 K": -165, "600 K": -140, "900 K": -113}, "gap_of_these_bands_eV": 0.29}, "structure": {"cell": {"a": 4.653, "b": 4.427, "c": 12.048}, "sites": [["La", "2a", 0, 0, 0], ["In", "2b", 0.5, 0, 0.1981], ["Te", "2a", 0, 0, 0.7104], ["Te", "2b", 0.5, 0, 0.4344]], "relaxed_in": "r²SCAN+rVV10", "starting_structure": "a calculated one from the Alexandria database"}, "ground_state": {"method": "r²SCAN+rVV10", "program": "dft", "energy_above_hull_meV_per_atom": 0, "magnetic_order": "none"}, "notes_on_the_results": {"notes": ["The undoped crystal's own electrons and holes change the coefficient by 10 μV/K or more up to 10¹⁹ per cm³ at 600 K and up to 10¹⁹ at 900 K, and the second set's often at heavier doping and lower temperature too. Those values hang on the gap, and on giving electrons and holes the same relaxation time. r²SCAN usually makes a gap too narrow. HSE06 gives these bands a gap of 0.41 eV.", "The bands have a gap of 0.29 eV, against a gap of 0.31 eV without spin–orbit coupling. r²SCAN puts empty f bands too low and filled ones too high, so these results would be unreliable if the narrow f bands of La lay near a band edge, which this calculation doesn't tell.", "Within 0.3 eV of their bottom, the conduction bands have minima at the zone-boundary point k = (0, 0.5, 0.5) (2 valleys), at a point near k = (0, 0, 0.75) (2 valleys, 0.13 eV higher) and at a point near k = (0.5, 0, 0.52) (2 valleys, 0.18 eV higher). Here k is in the reciprocal axes of the conventional cell. Valleys with a barrier of under 15 meV between them count as one.", "The undoped values hang on the gap, and the coefficient above all on the assumption that electrons and holes have the same relaxation time. At 900 K the two sets disagree even in its sign, so the bands alone don't settle it. At 300 K they hold only for a perfect crystal, since a real one's defects can outnumber so few carriers.", "The values without an axis are for grains of all orientations side by side. It can conduct under 5% as well along c as it does at best, so the coefficient there is of little use, and a few carriers of the other sign can set it.", "The remaining notes are on the crystal's structure and ground state.", "In r²SCAN+rVV10, a gap as narrow as this crystal's is often half the real one, or less."]}, "run_times": {"this_property": ["r²SCAN single point, 2 runs (4 atoms): 7 s (72 k-points) and 12 s (324 k-points) on 4 vCPUs (AMD EPYC).", "r²SCAN single point with band energies, 4 runs (4 atoms, 200 k-points): from 8 s (bands at 7 k-points) to 20 s (bands at 192 k-points) on 4 vCPUs (AMD EPYC), summing to 48 s.", "r²SCAN+SOC single point with band energies, 4 runs (4 atoms, 160 k-points): from 10 s (bands at 70 k-points) to 25 s (bands at 257 k-points) on 16 vCPUs (AMD EPYC), summing to 69 s.", "BoltzTraP2, band interpolation and Boltzmann transport (4 atoms, 8 bands, 735 irreducible k-points): 30 s on 4 vCPUs (Intel Xeon).", "BoltzTraP2, band interpolation and search for valleys (4 atoms, 8 bands, 735 irreducible k-points): 25 s on 4 vCPUs (Intel Xeon).", "Together these used 27 vCPU-minutes."]}}